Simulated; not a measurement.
{"formula": "LaSc5Rh4", "space_group": "P4/mmm", "property": "orbital make-up of the electronic states", "method": {"name": "r²SCAN, with Löwdin's projections of the states", "program": "our DFT code", "known_error": "In our tests on 61 crystals, our DFT code and VASP agreed within 0.05 eV on a centre and 1 point on a share nine times in ten, but another choice of orbitals often changes a share by 10 to 60% of itself, and typically moves a centre by 0.1 eV, or by 0.3 for an early metal's d and 0.7 for a metal's p."}, "notes": ["Our DFT code projects the states on free atoms' orbitals, made orthogonal by Löwdin's method, and our own script averages over energy, so counts and shares are approximate.", "A shell's centre is the mean energy of the middle 80% of its filled states, over all its element's atoms, and its marks are the means around their 10% and 90% points. Its count includes its share of the bonds, so a formally empty shell has one too.", "Energies are from the Fermi level, and states are counted down to −12 eV, or −17 for La 5d and Sc 3d. A shell may have gaps between its marks, so its centre is a mean and needn't be a level. Weight in a distant band can pull a mark far out, and the centre too.", "Densities of states are of both spins, and are converged to about 5%, except beside narrow peaks and in dips. Those at the Fermi level are averaged over about 0.1 eV, so beside a steep edge they take in its tail.", "The rest of the states lies in shells that aren't named, such as most elements' outer s, or in no orbital, as between the atoms. Most metals' empty p shells aren't projected on, so their neighbours' counts and shares take in part of that weight.", "The d shells of La and Sc are wide enough to take in part of the neighbours' states, so their weight in the filled states and at the Fermi level can be too high.", "The f shell of La is empty in the free atom, so its count is mixed in from other states, and its weight in the filled states and at the Fermi level depends much on the projection."], "structure": {"cell": {"a": 3.226, "c": 18.471}, "sites": [["La", "1a", 0, 0, 0], ["Sc", "1d", 0.5, 0.5, 0.5], ["Sc", "2h", 0.5, 0.5, 0.154], ["Sc", "2h", 0.5, 0.5, 0.3262], ["Rh", "2g", 0, 0, 0.2369], ["Rh", "2g", 0, 0, 0.4129]], "relaxed_in": "r²SCAN", "starting_structure": "a calculated one from the Alexandria database"}, "values": {"filled_shells": {"La 5d": {"electrons_per_atom": 2.7, "centre_eV": -1.06, "lower_mark_eV": -2.7, "upper_mark_eV": -0.2}, "La 4f": {"electrons_per_atom": 0.1, "centre_eV": -0.59, "lower_mark_eV": -1.7, "upper_mark_eV": -0.1}, "Sc 3d": {"electrons_per_atom": 1.7, "centre_eV": -2.41, "lower_mark_eV": -4.1, "upper_mark_eV": -0.5}, "Rh 4d": {"electrons_per_atom": 8.4, "centre_eV": -2.97, "lower_mark_eV": -4.0, "upper_mark_eV": -1.8}}, "states_at_the_fermi_level_per_eV_per_atom": 0.53, "mean_states_per_eV_per_atom_in_ranges_from_the_fermi_level": {"−1.5 to 0 eV": 0.55, "−0.3 to 0 eV": 0.5, "0 to 0.3 eV": 0.57, "0 to 1.5 eV": 1.01}, "shares_at_the_fermi_level_percent": {"Sc 3d": 35, "La 5d": 23, "Rh 4d": 21, "La 4f": 3, "the rest": 17}, "states_at_the_fermi_level_per_eV_per_atom_of_its_element": {"La 5d": 1.22, "La 4f": 0.16, "Sc 3d": 0.37, "Rh 4d": 0.28}}, "ground_state": {"method": "r²SCAN", "program": "our DFT code", "energy_above_hull_meV_per_atom": 31, "magnetic_order": "none"}, "notes_on_the_results": {"notes": ["Within 1.5 eV of the Fermi level the density of states, per eV and atom and averaged over about 0.1 eV, is highest (1.51) at the upper end of that range. Within 1.5 eV of the Fermi level it is lowest (0.44) at −0.30 eV."]}, "run_times": {"this_property": ["Our DFT code, r²SCAN single point with density of states (10 atoms, 363 k-points, 1,600-point k-mesh for the density of states): 22 s on 16 vCPUs (AMD EPYC)."]}}